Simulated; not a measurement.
{"formula": "Ta2Nb3Fe", "space_group": "Cmmm", "property": "orbital make-up of the electronic states", "method": {"name": "r²SCAN, with Löwdin's projections of the states", "program": "our DFT code", "known_error": "In our tests on 61 crystals, our DFT code and VASP agreed within 0.05 eV on a centre and 1 point on a share nine times in ten, but another choice of orbitals often changes a share by 10 to 60% of itself, and typically moves a centre by 0.1 eV, or by 0.3 for an early metal's d and 0.7 for a metal's p."}, "notes": ["Our DFT code projects the states on free atoms' orbitals, made orthogonal by Löwdin's method, and our own script averages over energy, so counts and shares are approximate.", "A shell's centre is the mean energy of the middle 80% of its filled states, over all its element's atoms, and its marks are the means around their 10% and 90% points. Its count includes its share of the bonds, so a formally empty shell has one too.", "Energies are from the Fermi level, and states are counted down to −12 eV, or −17 for Ta 5d and Nb 4d. A shell may have gaps between its marks, so its centre is a mean and needn't be a level. Weight in a distant band can pull a mark far out, and the centre too.", "Densities of states are of both spins, and are converged to about 5%, except beside narrow peaks and in dips. Those at the Fermi level are averaged over about 0.1 eV, so beside a steep edge they take in its tail.", "The rest of the states lies in shells that aren't named, such as most elements' outer s, or in no orbital, as between the atoms. Most metals' empty p shells aren't projected on, so their neighbours' counts and shares take in part of that weight.", "These states are calculated without spin–orbit coupling, which would split Ta 5d.", "The remaining notes are on the crystal's structure and ground state.", "r²SCAN puts the magnetic metals Cr, Fe and Co too low in energy beside many of their compounds, so one that has been made can seem unstable, most of all where that element is among its competing phases.", "r²SCAN can give a metal moments that are too large, or that the real one lacks, and can choose the wrong order."], "structure": {"cell": {"a": 4.666, "b": 13.311, "c": 3.256}, "sites": [["Ta", "4i", 0, 0.3397, 0], ["Nb", "2a", 0, 0, 0], ["Nb", "4j", 0, 0.1641, 0.5], ["Fe", "2c", 0.5, 0, 0.5]], "relaxed_in": "r²SCAN", "starting_structure": "a calculated one from the Alexandria database"}, "values": {"filled_shells": {"Ta 5d": {"electrons_per_atom": 4.0, "centre_eV": -1.92, "lower_mark_eV": -3.7, "upper_mark_eV": -0.4}, "Nb 4d": {"electrons_per_atom": 4.3, "centre_eV": -1.91, "lower_mark_eV": -3.8, "upper_mark_eV": -0.4}, "Fe 3d": {"electrons_per_atom": 6.7, "centre_eV": -2.13, "lower_mark_eV": -3.5, "upper_mark_eV": -0.6}}, "states_at_the_fermi_level_per_eV_per_atom": 0.86, "mean_states_per_eV_per_atom_in_ranges_from_the_fermi_level": {"−1.5 to 0 eV": 1.33, "−0.3 to 0 eV": 1.01, "0 to 0.3 eV": 0.8, "0 to 1.5 eV": 0.66}, "shares_at_the_fermi_level_percent": {"Nb 4d": 45, "Ta 5d": 26, "Fe 3d": 13, "the rest": 15}, "states_at_the_fermi_level_per_eV_per_atom_of_its_element": {"Ta 5d": 0.68, "Nb 4d": 0.78, "Fe 3d": 0.67}}, "ground_state": {"method": "r²SCAN", "program": "our DFT code", "energy_above_hull_meV_per_atom": 74, "magnetic_order": "antiferromagnetic"}, "notes_on_the_results": {"notes": ["Within 1.5 eV of the Fermi level the density of states, per eV and atom and averaged over about 0.1 eV, is highest (1.59) at the lower end of that range. Within 1.5 eV of the Fermi level it is lowest (0.43) at +1.05 eV."]}, "run_times": {"this_property": ["Our DFT code, r²SCAN single point with density of states (12 atoms, 264 k-points, 1,400-point k-mesh for the density of states, spin-polarised): 1.9 min on 16 vCPUs (Intel Xeon)."]}}